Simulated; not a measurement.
{"formula": "K2ThSnTe4", "space_group": "P2/m", "property": "Bader charges", "method": {"name": "r²SCAN+rVV10, with Bader's analysis of the density", "program": "our DFT code", "known_error": "In our tests on over 100 crystals, our DFT code's and VASP's mean charges of an element differed by 0.01 e in the median, and by about 0.3 e at most, in perchlorates, where our DFT code's match a calculation with all the electrons."}, "notes": ["Sites are numbered by element in the order of the structure's list, and are given only where an element's atoms differ by 0.05 e or more.", "A Bader charge is not an oxidation state: in a salt it's usually smaller, and in an alloy it also counts how the atoms share the space.", "Our own script averages the atoms' charges, and gives any maximum of the density on a bond between two like atoms of a non-metal or metalloid to those atoms.", "The values leave out spin–orbit coupling.", "The remaining notes are on the crystal's structure and ground state.", "Without spin–orbit coupling, a narrow gap in r²SCAN+rVV10 of a compound of Sb, Te, Hg or Tl can be too wide as well as too narrow."], "structure": {"cell": {"a": 8.037, "b": 4.601, "c": 8.405, "beta": 107.85}, "sites": [["K", "1a", 0, 0, 0], ["K", "1e", 0.5, 0.5, 0], ["Th", "1f", 0, 0.5, 0.5], ["Sn", "1g", 0.5, 0, 0.5], ["Te", "2m", 0.2347, 0, 0.7147], ["Te", "2n", 0.2542, 0.5, 0.2864]], "relaxed_in": "r²SCAN+rVV10", "starting_structure": "a calculated one from the Alexandria database"}, "values": {"mean_charges_e": {"K": 0.79, "Th": 2.05, "Sn": 0.78, "Te": -1.1}, "charges_of_unlike_sites_e": {"Te1": -1.14, "Te2": -1.07}, "mean_basin_volumes_Å3": {"K": 22.7, "Th": 24.5, "Sn": 26.1, "Te": 50.0}}, "ground_state": {"method": "r²SCAN+rVV10", "program": "our DFT code", "energy_above_hull_meV_per_atom": 12, "magnetic_order": "none"}, "run_times": {"this_property": ["Our DFT code, r²SCAN+rVV10 single point with Bader charges (8 atoms, 140 k-points): 22 s on 4 vCPUs (AMD EPYC)."]}}